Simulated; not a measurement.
{"formula": "C16H12Ag2N8", "space_group": "P-1", "property": "Seebeck coefficient against doping and temperature", "of": {"carriers": "electrons"}, "method": {"name": "Boltzmann equation at a constant relaxation time, on HSE06's bands with spin–orbit coupling, as our own script fitted them to its levels and r²SCAN's", "program": "The DFT code and BoltzTraP2 26.3.1", "known_error": "In our only tests with gaps over 1 eV in r²SCAN, on three oxides and TiCoSb, whose gaps reach 2.2 eV, it fell short of all 14 measured coefficients, typically by a third."}, "notes": ["BoltzTraP2 interpolated the bands from 106 k-points that symmetry leaves distinct, and misses further points near the edges by about 1 meV.", "Each mass is that of one parabolic band with as many electrons and the same conductivity or Seebeck coefficient.", "The values without an axis are for grains of all orientations side by side. In so low a symmetry the axes are the conductivity's principal ones, which are found anew at each doping and temperature.", "While one sign of carrier conducts, the coefficient depends on how the relaxation time changes with energy, and not on its length. The second set of values has scattering in proportion to the density of states, which in doped crystals missed measurements by more, nearly always falling short, and sometimes had the wrong sign.", "The highest power factor is sought among the dopings of 10¹⁷ to 10²¹ per cm³ that give the coefficient the carriers' own sign, and leave the Fermi level within 0.5 eV of the gap.", "Doping only moves the Fermi level in the static crystal's bands, which is crude at 10²¹ per cm³. Phonon drag and polarons are left out, and whether the crystal can be so doped or so heated isn't calculated.", "The remaining notes are on the crystal's structure and ground state.", "The gap in r²SCAN+rVV10 is typically 20 to 30% too narrow, by our tests."], "caution": "Some of these results are doubtful; see the notes after them.", "structure": {"cell": {"a": 7.077, "b": 8.074, "c": 8.192, "alpha": 88.59, "beta": 71.57, "gamma": 72.58}, "sites": [["Ag", "2i", 0.0347, 0.3822, 0.2099], ["C", "2i", 0.1969, 0.8168, 0.4811], ["C", "2i", 0.2298, 0.9724, 0.0146], ["C", "2i", 0.2762, 0.6655, 0.0066], ["C", "2i", 0.3437, 0.805, 0.9361], ["C", "2i", 0.3556, 0.6498, 0.4893], ["C", "2i", 0.3613, 0.2597, 0.7294], ["C", "2i", 0.434, 0.3876, 0.6122], ["C", "2i", 0.4814, 0.2183, 0.2117], ["N", "2i", 0.1338, 0.1115, 0.0794], ["N", "2i", 0.2147, 0.5534, 0.0705], ["N", "2i", 0.2934, 0.5376, 0.6007], ["N", "2i", 0.335, 0.2348, 0.3336], ["H", "2i", 0.0402, 0.803, 0.5249], ["H", "2i", 0.1986, 0.92, 0.5646], ["H", "2i", 0.1909, 0.2992, 0.7783], ["H", "2i", 0.2287, 0.8607, 0.351], ["H", "2i", 0.4183, 0.2487, 0.8399], ["H", "2i", 0.4193, 0.1307, 0.661]], "relaxed_in": "r²SCAN+rVV10", "starting_structure": "a measured one from the Crystallography Open Database"}, "values": {"net_doping_per_cm3": [1e+18, 1e+19, 1e+20, 1e+21], "seebeck_coefficient_microvolt_per_K": {"300 K": [-663, -464, -267, -71], "600 K": [-701, -503, -303, -91], "900 K": [-712, -514, -314, -99]}, "seebeck_coefficient_with_scattering_by_density_of_states_microvolt_per_K": {"300 K": [-604, -406, -210, -24], "600 K": [-669, -471, -272, -63], "900 K": [-692, -493, -293, -80]}, "seebeck_coefficient_by_axis_microvolt_per_K": {"best conducting": {"300 K": [-671, -472, -275, -76], "600 K": [-705, -507, -307, -94], "900 K": [-715, -516, -316, -101]}, "second": {"300 K": [-660, -461, -264, -68], "600 K": [-699, -501, -301, -89], "900 K": [-711, -512, -312, -97]}, "third": {"300 K": [-629, -431, -233, -41], "600 K": [-683, -484, -285, -76], "900 K": [-701, -502, -303, -89]}}, "conductivity_over_relaxation_time_1e18_per_ohm_m_s": {"300 K": [0.0037, 0.037, 0.35, 2.3], "600 K": [0.0018, 0.018, 0.17, 1.2], "900 K": [0.0011, 0.011, 0.11, 0.82]}, "conductivity_over_relaxation_time_by_axis_1e18_per_ohm_m_s": {"best conducting": {"300 K": [0.0064, 0.064, 0.62, 4.3], "600 K": [0.0032, 0.032, 0.31, 2.3], "900 K": [0.0021, 0.021, 0.2, 1.5]}, "second": {"300 K": [0.0034, 0.034, 0.32, 2.0], "600 K": [0.0016, 0.016, 0.15, 1.1], "900 K": [0.001, 0.01, 0.098, 0.73]}, "third": {"300 K": [0.0013, 0.012, 0.11, 0.54], "600 K": [0.00049, 0.0049, 0.046, 0.3], "900 K": [0.00029, 0.0029, 0.028, 0.2]}}, "fermi_level_above_the_conduction_band_bottom_eV": {"300 K": [-0.15, -0.09, -0.03, 0.05], "600 K": [-0.36, -0.24, -0.12, 0.02], "900 K": [-0.57, -0.39, -0.21, -0.01]}, "conductivity_mass_in_electron_masses": {"300 K": [7.6, 7.7, 8.1, 12], "600 K": [16, 16, 16, 23], "900 K": [25, 25, 26, 34]}, "seebeck_mass_in_electron_masses": {"300 K": [3.7, 3.7, 3.6, 2.4], "600 K": [2.5, 2.5, 2.4, 1.6], "900 K": [1.8, 1.8, 1.8, 1.2]}, "highest_power_factor_over_relaxation_time_1e10_W_per_m_K2_s": {"300 K": 2.9, "600 K": 2.0, "900 K": 1.4}, "doping_at_that_power_factor_per_cm3": {"300 K": 3e+20, "600 K": 3e+20, "900 K": 3e+20}, "seebeck_coefficient_at_that_power_factor_microvolt_per_K": {"300 K": -190, "600 K": -201, "900 K": -204}, "gap_of_these_bands_eV": 3.57}, "ground_state": {"method": "r²SCAN+rVV10", "program": "dft", "energy_above_hull_meV_per_atom": 315, "magnetic_order": "none"}, "notes_on_the_results": {"notes": ["The electrons are so heavy that they may hop rather than move in bands, which the calculation assumes.", "The bands are r²SCAN's, corrected by a fit to HSE06's own levels at 49 k-points. Near the edges the fit misses a point that is left out of it by about 7 meV, on average.", "The bands have a gap of 3.57 eV, against a gap of 2.72 eV in r²SCAN with spin–orbit coupling.", "Within 0.3 eV of their bottom, the conduction bands have minima at the zone-boundary point k = (0.5, 0.5, 0) (one valley). Here k is in the reciprocal axes of the conventional cell. Valleys with a barrier of under 15 meV between them count as one.", "The remaining notes are on the crystal's structure and ground state.", "Its volume ends 8% smaller and its cell's c ends 6% shorter than in the measured structure from which it began. The calculation leaves out thermal and zero-point expansion."]}, "run_times": {"this_property": ["r²SCAN single point, 2 runs (38 atoms): 8 s (24 k-points) and 16 s (96 k-points) on 16 vCPUs (AMD EPYC).", "r²SCAN single point with band energies, 3 runs (38 atoms, 24 k-points): from 9 s (bands at 24 k-points) to 15 s (bands at 104 k-points) on 16 vCPUs (AMD EPYC), summing to 37 s.", "r²SCAN+SOC single point with band energies, 4 runs (38 atoms, 24 k-points): from 28 s (bands at 52 k-points) to 79 s (bands at 71 k-points) on 16 vCPUs, summing to 3.0 min.", "Gaussian-process model of a hybrid's correction to the bands, 4 runs: 1 to 2 s each on 4 vCPUs (AMD EPYC), summing to 7 s.", "HSE06+SOC single point with band energies, 4 runs (38 atoms, 12 k-points, light settings): from 49 s (bands at 9 k-points) to 2.8 min (bands at 12 k-points) on 32 vCPUs, summing to 6.9 min.", "BoltzTraP2, band interpolation and Boltzmann transport (38 atoms, 7 bands, 106 irreducible k-points): 4 s on 4 vCPUs (AMD EPYC).", "BoltzTraP2, band interpolation and search for valleys (38 atoms, 7 bands, 106 irreducible k-points): 2 s on 4 vCPUs (AMD EPYC).", "Together these used 4.8 vCPU-hours."]}}